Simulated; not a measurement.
{"formula": "MgAu8In2", "space_group": "Immm", "property": "orbital make-up of the electronic states", "method": {"name": "r²SCAN, with Löwdin's projections of the states", "program": "our DFT code", "known_error": "In our tests on 61 crystals, our DFT code and VASP agreed within 0.05 eV on a centre and 1 point on a share nine times in ten, but another choice of orbitals often changes a share by 10 to 60% of itself, and typically moves a centre by 0.1 eV, or by 0.3 for an early metal's d and 0.7 for a metal's p."}, "notes": ["Our DFT code projects the states on free atoms' orbitals, made orthogonal by Löwdin's method, and our own script averages over energy, so counts and shares are approximate.", "A shell's centre is the mean energy of the middle 80% of its filled states, over all its element's atoms, and its marks are the means around their 10% and 90% points. Its count includes its share of the bonds, so a formally empty shell has one too.", "Energies are from the Fermi level, and states are counted down to −12 eV, or −17 for In 5s and In 5p. A shell may have gaps between its marks, so its centre is a mean and needn't be a level. Weight in a distant band can pull a mark far out, and the centre too.", "Densities of states are of both spins, and are converged to about 5%, except beside narrow peaks and in dips. Those at the Fermi level are averaged over about 0.1 eV, so beside a steep edge they take in its tail.", "These states are calculated without spin–orbit coupling, which would split Au 5d and In 5p."], "caution": "Some of these results are doubtful; see the notes after them.", "values": {"filled_shells": {"Au 5d": {"electrons_per_atom": 9.7, "centre_eV": -4.71, "lower_mark_eV": -6.4, "upper_mark_eV": -3.0}, "In 5s": {"electrons_per_atom": 1.4, "centre_eV": -5.77, "lower_mark_eV": -8.8, "upper_mark_eV": -1.0}, "In 5p": {"electrons_per_atom": 2.3, "centre_eV": -3.9, "lower_mark_eV": -7.5, "upper_mark_eV": -0.5}}, "states_at_the_fermi_level_per_eV_per_atom": 0.31, "mean_states_per_eV_per_atom_in_ranges_from_the_fermi_level": {"−1.5 to 0 eV": 0.3, "−0.3 to 0 eV": 0.34, "0 to 0.3 eV": 0.28, "0 to 1.5 eV": 0.28}, "shares_at_the_fermi_level_percent": {"In 5p": 23, "Au 5d": 22, "In 5s": 9, "the rest": 46}, "states_at_the_fermi_level_per_eV_per_atom_of_its_element": {"Au 5d": 0.093, "In 5s": 0.16, "In 5p": 0.39}}, "structure": {"cell": {"a": 3.983, "b": 8.535, "c": 12.232}, "sites": [["Mg", "2a", 0, 0, 0], ["Au", "4h", 0, 0.2619, 0.5], ["Au", "4j", 0.5, 0, 0.172], ["Au", "8l", 0, 0.2533, 0.1634], ["In", "4i", 0, 0, 0.3576]], "relaxed_in": "r²SCAN", "starting_structure": "a calculated one from the Alexandria database"}, "ground_state": {"method": "r²SCAN", "program": "our DFT code", "energy_above_hull_meV_per_atom": 13, "magnetic_order": "none"}, "notes_on_the_results": {"notes": ["Within 1.5 eV of the Fermi level the density of states, per eV and atom and averaged over about 0.1 eV, is highest (0.34) at −0.20 eV. Within 1.5 eV of the Fermi level it is lowest (0.25) at +0.95 eV.", "The rest of the states lies in shells that aren't named, such as most elements' outer s, or in no orbital, as between the atoms. At the Fermi level it is so large that the named shells are a poor description. Most metals' empty p shells aren't projected on, so their neighbours' counts and shares take in part of that weight."]}, "run_times": {"this_property": ["Our DFT code, r²SCAN single point with density of states (11 atoms, 10×10×10 k-mesh, 18×18×18 k-mesh for the density of states): 96 s on 16 vCPUs (AMD EPYC)."]}}